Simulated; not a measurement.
{"formula": "Y4O4Te3", "space_group": "Amm2", "property": "orbital make-up of the electronic states", "method": {"name": "r²SCAN, with Löwdin's projections of the states", "program": "our DFT code", "known_error": "In our tests on 61 crystals, our DFT code and VASP agreed within 0.05 eV on a centre and 1 point on a share nine times in ten, but another choice of orbitals often changes a share by 10 to 60% of itself, and typically moves a centre by 0.1 eV, or by 0.3 for an early metal's d and 0.7 for a metal's p."}, "notes": ["Our DFT code projects the states on free atoms' orbitals, made orthogonal by Löwdin's method, and our own script averages over energy, so counts and shares are approximate.", "A shell's centre is the mean energy of the middle 80% of its filled states, over all its element's atoms, and its marks are the means around their 10% and 90% points. Its count includes its share of the bonds, so a formally empty shell has one too.", "What a shell has below the lowest energy that is counted, as in the 2s bands of N, O and F, is left out, so its count can be short.", "Energies are from the valence-band top, and states are counted down to −12 eV, or −17 for Te 5s. A shell may have gaps between its marks, so its centre is a mean and needn't be a level. Weight in a distant band can pull a mark far out, and the centre too.", "The shares of the highest filled and the lowest empty state are means over any states that are degenerate with them. Those within 0.3 eV can differ, since a flatter band nearby can outweigh that state.", "The rest of the states lies in shells that aren't named, such as most elements' outer s, or in no orbital, as between the atoms. Most metals' empty p shells aren't projected on, so their neighbours' counts and shares take in part of that weight.", "The d shell of Y is wide enough to take in part of the neighbours' states, so its weight in the filled states can be too high.", "These states are calculated without spin–orbit coupling, which would split Te 5p."], "structure": {"cell": {"a": 8.764, "b": 3.943, "c": 12.937}, "sites": [["Y", "2a", 0, 0, 0], ["Y", "2b", 0.5, 0, 0.0174], ["Y", "4c", 0.2391, 0, 0.6583], ["O", "2a", 0, 0, 0.5751], ["O", "2b", 0.5, 0, 0.6037], ["O", "4c", 0.245, 0, 0.0743], ["Te", "2a", 0, 0, 0.2959], ["Te", "4c", 0.3409, 0, 0.3462]], "relaxed_in": "r²SCAN", "starting_structure": "a calculated one from the Alexandria database"}, "values": {"filled_shells": {"Y 4d": {"electrons_per_atom": 1.3, "centre_eV": -4.82, "lower_mark_eV": -6.5, "upper_mark_eV": -2.2}, "O 2p": {"electrons_per_atom": 4.9, "centre_eV": -4.91, "lower_mark_eV": -5.9, "upper_mark_eV": -3.6}, "Te 5s": {"electrons_per_atom": 1.8, "centre_eV": -11.77, "lower_mark_eV": -13.3, "upper_mark_eV": -7.5}, "Te 5p": {"electrons_per_atom": 4.4, "centre_eV": -3.29, "lower_mark_eV": -5.8, "upper_mark_eV": -1.3}}, "shares_within_0.3_eV_of_the_valence_band_top_percent": {"Te 5p": 84, "Y 4d": 13, "O 2p": 2, "the rest": 1}, "shares_within_0.3_eV_of_the_conduction_band_bottom_percent": {"Te 5p": 66, "Y 4d": 21, "Te 5s": 5, "O 2p": 1, "the rest": 7}, "shares_of_the_highest_filled_state_percent": {"Te 5p": 87, "Y 4d": 10, "O 2p": 2, "the rest": 1}, "shares_of_the_lowest_empty_state_percent": {"Te 5p": 69, "Y 4d": 20, "Te 5s": 5, "O 2p": 1, "the rest": 5}}, "ground_state": {"method": "r²SCAN", "program": "our DFT code", "energy_above_hull_meV_per_atom": 105, "magnetic_order": "none"}, "notes_on_the_results": {"notes": ["The remaining notes are on the crystal's structure and ground state.", "At its size, the gap in r²SCAN is typically 20 to 40% too narrow, by our tests, and can be under half the real one."]}, "run_times": {"this_property": ["Our DFT code, r²SCAN single point with density of states (11 atoms, 256 k-points, 1,575-point k-mesh for the density of states): 53 s on 16 vCPUs (AMD EPYC)."]}}